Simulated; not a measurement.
{"formula": "SrNiPdAs2", "space_group": "I-4m2", "property": "orbital make-up of the electronic states", "method": {"name": "r²SCAN, with Löwdin's projections of the states", "program": "our DFT code", "known_error": "In our tests on 61 crystals, our DFT code and VASP agreed within 0.05 eV on a centre and 1 point on a share nine times in ten, but another choice of orbitals often changes a share by 10 to 60% of itself, and typically moves a centre by 0.1 eV, or by 0.3 for an early metal's d and 0.7 for a metal's p."}, "notes": ["Our DFT code projects the states on free atoms' orbitals, made orthogonal by Löwdin's method, and our own script averages over energy, so counts and shares are approximate.", "A shell's centre is the mean energy of the middle 80% of its filled states, over all its element's atoms, and its marks are the means around their 10% and 90% points. Its count includes its share of the bonds, so a formally empty shell has one too.", "Energies are from the Fermi level, and states are counted down to −12 eV, or −17 for As 4s and As 4p. A shell may have gaps between its marks, so its centre is a mean and needn't be a level. Weight in a distant band can pull a mark far out, and the centre too.", "Densities of states are of both spins, and are converged to about 5%, except beside narrow peaks and in dips. Those at the Fermi level are averaged over about 0.1 eV, so beside a steep edge they take in its tail.", "The rest of the states lies in shells that aren't named, such as most elements' outer s, or in no orbital, as between the atoms. Most metals' empty p shells aren't projected on, so their neighbours' counts and shares take in part of that weight.", "The empty d shell of Sr is projected on for the shares, and not for the counts.", "The d shell of Sr is wide enough to take in part of the neighbours' states, so its weight at the Fermi level can be too high."], "structure": {"cell": {"a": 4.284, "c": 10.262}, "sites": [["Sr", "2a", 0, 0, 0], ["Ni", "2c", 0, 0.5, 0.25], ["Pd", "2d", 0, 0.5, 0.75], ["As", "4e", 0, 0, 0.3694]], "relaxed_in": "r²SCAN", "starting_structure": "a calculated one from the Alexandria database"}, "values": {"filled_shells": {"Ni 3d": {"electrons_per_atom": 9.0, "centre_eV": -1.62, "lower_mark_eV": -3.1, "upper_mark_eV": -0.5}, "Pd 4d": {"electrons_per_atom": 9.3, "centre_eV": -3.67, "lower_mark_eV": -5.3, "upper_mark_eV": -1.6}, "As 4s": {"electrons_per_atom": 1.7, "centre_eV": -11.68, "lower_mark_eV": -12.8, "upper_mark_eV": -6.1}, "As 4p": {"electrons_per_atom": 3.9, "centre_eV": -3.94, "lower_mark_eV": -5.9, "upper_mark_eV": -0.9}}, "states_at_the_fermi_level_per_eV_per_atom": 0.45, "mean_states_per_eV_per_atom_in_ranges_from_the_fermi_level": {"−1.5 to 0 eV": 0.83, "−0.3 to 0 eV": 0.58, "0 to 0.3 eV": 0.41, "0 to 1.5 eV": 0.36}, "shares_at_the_fermi_level_percent": {"Ni 3d": 34, "As 4p": 30, "Pd 4d": 13, "Sr 4d": 12, "As 4s": 3, "the rest": 6}, "states_at_the_fermi_level_per_eV_per_atom_of_its_element": {"Sr 4d": 0.28, "Ni 3d": 0.77, "Pd 4d": 0.3, "As 4s": 0.038, "As 4p": 0.34}}, "ground_state": {"method": "r²SCAN", "program": "our DFT code", "energy_above_hull_meV_per_atom": 54, "magnetic_order": "none"}, "notes_on_the_results": {"notes": ["Within 1.5 eV of the Fermi level the density of states, per eV and atom and averaged over about 0.1 eV, is highest (1.37) at the lower end of that range. Within 1.5 eV of the Fermi level it is lowest (0.33) at +1.05 eV."]}, "run_times": {"this_property": ["Our DFT code, r²SCAN single point with density of states, 2 runs (5 atoms, 9×9×9 k-mesh, 17×17×17 k-mesh for the density of states): 54 s to 1.8 min each on 4 vCPUs.", "Of these, the runs added for the analysis of the shells (methods run: r²SCAN) used 3.6 vCPU-minutes.", "Of these, the runs added for the analysis of the Fermi level (methods run: r²SCAN) used 7.3 vCPU-minutes.", "A calculation may also rest on runs that weren't added for it."]}}